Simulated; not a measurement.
{"formula": "Tl2NiBr6", "space_group": "Fm-3m", "property": "band gap", "method": {"name": "HSE06, without phonons or spin–orbit coupling", "program": "dft", "known_error": "In our tests HSE06 and r²SCAN disagreed on which magnets are half-metals, as on Co₂MnSi and Co₂FeSi, and we have no test of one spin's gap against measurement."}, "notes": ["HSE06 exaggerates a metal's splitting of the spins, and can make a half-metal of one that really has no such gap, or no moments.", "The calculation keeps the crystal's symmetry, so it could miss a gap that needs orbitals or charges to order, or atoms to pair.", "The remaining notes are on the crystal's structure and ground state.", "r²SCAN+U+rVV10 can choose the wrong magnetic order, or give one to a crystal that really has none."], "caution": "The crystal's structure or ground state is in some doubt; see the notes after the results.", "structure": {"cell": {"a": 10.001}, "sites": [["Tl", "8c", 0.25, 0.25, 0.25], ["Ni", "4a", 0, 0, 0], ["Br", "24e", 0.2427, 0, 0]], "relaxed_in": "r²SCAN+U+rVV10 (U = 2.4 eV on Ni)", "starting_structure": "a calculated one from the Alexandria database"}, "values": {"band_gap_eV": 0.0, "gap_of_one_spin_eV": 1.68, "sizes_of_the_largest_moments_within_atomic_spheres_μB": {"Ni": 0.79}}, "ground_state": {"method": "r²SCAN+U+rVV10", "program": "dft", "energy_above_hull_meV_per_atom": 143, "band_gap_eV": 0.0, "band_gap_with_spin_orbit_eV": 0.0, "magnetic_order": "ferrimagnetic"}, "notes_on_the_results": {"notes": ["The bands touch, cross or nearly do, so any gap is under 0.05 eV.", "The band edges aren't followed once the gap has closed, so how far the bands overlap or have crossed is unknown.", "It is a half-metal in HSE06: the minority spin has a gap of 1.68 eV, with the Fermi level about 0.1 eV above the gap's lower edge.", "In r²SCAN+U+rVV10 it isn't a half-metal.", "The remaining notes are on the crystal's structure and ground state.", "The crystal comes out as a metal with its U, which suits insulators: a U favours moments, and an order of charges or orbitals that would open a gap can be missed."]}, "run_times": {"this_property": ["HSE06 single point with band energies, 2 runs (9 atoms, 4×4×4 k-mesh, bands at 3 k-points, spin-polarised): 55 to 80 s each on 16 vCPUs (Intel Xeon).", "PBEsol+U single point, 6 runs (9 atoms, 2×2×2 k-mesh, spin-polarised): 4 to 7 s each on 4 vCPUs (Intel Xeon), summing to 36 s.", "PBEsol+U search for the lowest filling of the orbitals (9 atoms, 2×2×2 k-mesh, spin-polarised, light settings): 4 s on 4 vCPUs (Intel Xeon).", "Together these used 39 vCPU-minutes."]}}